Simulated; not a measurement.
{"fragment": "CuO(acac)", "formula": "CuC5H7O3", "abbreviations": {"acac": "acetylacetonate, C5H7O2"}, "face": "Cu(111)", "about": "Part of a network of reactions for the thermal atomic layer deposition of Cu on itself. The slab was cut from the crystal at rev-vdW-DF2's lattice (a = 3.608 Å), and is 6.2 Å thick, with its lowest 50% of atoms held. In rev-vdW-DF2's tests of this slab with Cl, CO and an adatom, a finer k-mesh than the energies' moved an energy of adsorption by up to 0.02 eV (1.4%), a wider cell (where the site was the same) by 0.03 eV (2.2%), and more held layers by 0.04 eV (3.0%), where the percentages are of those energies' mean size.", "method": "Plane-wave PAW DFT. rev-vdW-DF2 made the structures and vibrations, from starts that learned potentials proposed, and r²SCAN+rVV10, optB88-vdW and RPBE are single points on those structures. optB88-vdW is close kin to rev-vdW-DF2, so their agreement shows little, and RPBE has no dispersion, so it binds large fragments too weakly. A star marks what is adsorbed. Each fragment is alone in its cell on a clean face, where a film that grows is crowded and rough. Energies are electronic, with no zero-point energy unless they say so. The slab is Cu64, with its lowest 32 atoms held, in a cell of 0.90 nm² by 25 Å, with a dipole correction. Its k-mesh is 2×2 shifted for structures and 4×4 shifted for energies, which are extrapolated from a Gaussian smearing of 0.2 eV. Each energy had a search for lower electronic states. rev-vdW-DF2's also tested for a magnet, and the other methods have spin only where it found one. Free molecules and solids were relaxed in rev-vdW-DF2 too, in cells and meshes of their own, and each method has one cutoff for them and the slab. Atoms count as bonded within 1.22 times the sum of their covalent radii plus 0.1 Å, and hollows of different stacking aren't told apart. Wavenumbers are with the slab held still, so by the reduced mass the stretch of a bond to one of its atoms is too low, by up to about half where that atom is much the lighter.", "search": "The learned potential PET-MAD relaxed 112 starts, which were made by docking it at random sites. It then tried 96 changes to the lowest. Another learned potential relaxed 144 more starts. DFT relaxed 5 of the proposed structures.", "known_errors": ["Against 9 binding energies of H, O and small molecules on Ru, Rh and Ir, derived from measurements, the mean absolute error was 0.33 eV (29% of the mean size) in rev-vdW-DF2, 0.49 (43%) in r²SCAN+rVV10, 0.33 (29%) in optB88-vdW and 0.29 (25%) in RPBE. In rev-vdW-DF2, all of them were too strong. RPBE's error is mostly that of NH₃ and two alkanes, which it binds too weakly or not at all. In rev-vdW-DF2, 7 differences between them of over 0.2 eV (0.61 on average) were 25% off, and 100% had the right sign. So rev-vdW-DF2 missed our pass mark (0.2 eV and 25%, with differences under 50% off and 85% right in sign). Trends between faces are barely tested. No measured case had a halogen, a precursor or a large ligand, or was on Mo or a compound.", "In all 26 whole reactions that were checked against tabulated enthalpies (of metal halides, carbonyls and RuO₄), all four methods put the way from the gaseous precursor to the film too far uphill, by a mean 1.6 to 1.9 eV a molecule (47% to 57% of the mean size). Their spread doesn't show this error, and how it's shared among the steps is unknown.", "A random 75 early fragments were searched again, about three times as hard and from another seed. In rev-vdW-DF2 that found a state over 0.1 eV lower (3% of a mean formation energy) in 6 of them, by at most 0.8 eV. The larger ones among them had had about 50 to 65 starts on PET-MAD, where later ones have 112."], "first_starts_that_became_something_else_on_PET-MAD": {"Cu(acac)* + O*": 1}, "formation_energy_eV": {"reaction": "Cu(solid) + 5 CH4(g) + 3 H2O(g) → CuO(acac)* + 9.5 H2(g)", "rev-vdW-DF2": 5.74, "r²SCAN+rVV10": 5.96, "optB88-vdW": 5.37, "RPBE": 8.17, "range": "2.80 eV, 44% of their mean size (0.59 eV without RPBE)", "signs": "agree"}, "in_rev-vdW-DF2": {"bonded": "Cu to 3 Cu; O to 1 Cu; O to 3 Cu", "bonds_to_the_slab_Å": {"Cu1–Cu(s)": [2.5, 2.66, 2.67], "O7–Cu(s)": [2.03], "O16–Cu(s)": [1.99, 1.99, 2.02]}, "own_bonds_Å": {"C2–C6": 1.51, "C6–O7": 1.28, "C6–C8": 1.43, "C8–C10": 1.41, "C10–C11": 1.51, "Cu1–O15": 1.84, "C10–O15": 1.29, "Cu1–O16": 1.82}, "bader_charge_e": -0.99, "bader_charges_e": {"Cu1": 0.64, "C2": 0.0, "C6": 0.79, "O7": -1.12, "C8": -0.13, "C10": 0.75, "C11": 0.01, "O15": -1.12, "O16": -1.02}, "work_function_eV": {"clean": 5.02, "with_it": 4.17}, "d_band_centre_of_the_bonded_atoms_when_clean_eV": -2.44, "largest_move_of_a_slab_atom_Å": 0.1, "wavenumbers_cm-1": "44 50 59 76 80 116 127 130 154 179 204 217 236 275 304 350 376 456 534 543 556 591 633 765 805 897 991 992 1000 1017 1227 1304 1332 1347 1360 1395 1404 1421 1436 1461 1473 2930 2950 2959 3011 3018 3050 3057", "poses_and_their_eV_above_it_on_the_structures_mesh": [["Cu to 3 Cu; O to 1 Cu; O to 3 Cu", 0.0], ["Cu to 3 Cu; O to 1 Cu; O to 3 Cu", 0.03], ["Cu to 3 Cu; O to 1 Cu; O to 3 Cu", 0.06], ["Cu to 2 Cu; C to 1 Cu; O to 3 Cu", 0.13]], "structure_Å": "Cu1 0.00 0.00 2.10; C2 3.25 -4.63 3.54; H3 4.20 -4.39 3.02; H4 3.21 -5.71 3.66; H5 3.26 -4.13 4.51; C6 2.09 -4.20 2.67; O7 1.49 -5.15 2.06; C8 1.64 -2.86 2.52; H9 0.61 -2.78 2.14; C10 2.15 -1.66 3.07; C11 3.51 -1.53 3.70; H12 4.26 -2.14 3.19; H13 3.48 -1.84 4.76; H14 3.82 -0.47 3.66; O15 1.48 -0.56 3.04; O16 -1.44 0.82 1.34; Cu(s) -1.55 -0.69 0.04; Cu(s) 1.06 -0.59 -0.08; Cu(s) -0.19 1.67 0.04; Cu(s) 0.99 -5.03 0.10; Cu(s) -2.82 1.59 0.08"}, "run_times": ["a search for a fragment's poses with the learned potential PET-MAD (80 atoms): 1,249 s on 16 vCPUs (Intel Xeon).", "relaxations with a learned potential, and not DFT (80 atoms): 32 s on one shared H100.", "rev-vdW-DF2 relaxation of a slab, 6 runs (64 to 80 atoms): 33 to 850 s each on 16 vCPUs (AMD EPYC, Intel Xeon).", "rev-vdW-DF2 single point on a slab, with a search for lower electronic states, 3 runs (64 to 80 atoms): 22 to 438 s each on 16 vCPUs (AMD EPYC).", "r²SCAN+rVV10 single point on a slab, with a search for lower electronic states, 2 runs (64 to 80 atoms): 210 to 249 s each on 16 vCPUs (AMD EPYC).", "optB88-vdW single point on a slab, with a search for lower electronic states, 2 runs (64 to 80 atoms): 73 to 96 s each on 16 vCPUs (AMD EPYC, Intel Xeon).", "RPBE single point on a slab, with a search for lower electronic states, 2 runs (64 to 80 atoms): 50 to 132 s each on 16 vCPUs (AMD EPYC, Intel Xeon).", "rev-vdW-DF2 force constants of an adsorbate by finite differences in the DFT code, 3 runs (80 atoms): 403 to 1,348 s each on 16 vCPUs (AMD EPYC, Intel Xeon)."]}